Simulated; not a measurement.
{"formula": "ZnZrF6", "space_group": "Fm-3m", "property": "refractive index and optical absorption", "method": {"name": "r²SCAN by independent particles, moved to HSE06's gap, without excitons, local fields, phonons or spin–orbit coupling", "program": "dft", "known_error": "In our tests on 54 crystals with direct gaps over 1.2 eV, it missed the refractive index measured below the gap by 3% on average, while Abbe numbers were about a quarter too high, and absorption near the edge was often only half the measured."}, "notes": ["The onsets rest on HSE06's gap, which is too narrow in such halides, and leave out excitons, which lower a real edge and so take back part of that error. In our tests on five, that gap lay from 1.5 eV under the measured edge of absorption to 0.3 above it.", "The remaining notes are on the crystal's structure and ground state.", "The gap of a halide in r²SCAN is typically 25 to 35% too narrow, by our tests."], "values": {"refractive_index_at_long_wavelengths": 1.43, "electronic_permittivity": 2.03, "refractive_index_at_589_nm": 1.43, "abbe_number": 81, "onset_of_direct_absorption_at_1_per_μm_eV": 8.71, "onset_above_band_gap_eV": 0.02, "onset_of_direct_absorption_at_10_per_μm_eV": 9.73, "direct_absorption_at_589_nm_per_μm": 0, "efficiency_of_an_ideal_solar_cell_0.5_μm_thick_by_direct_absorption_percent": 0.0}, "structure": {"cell": {"a": 8.054}, "sites": [["Zn", "4a", 0, 0, 0], ["Zr", "4b", 0.5, 0.5, 0.5], ["F", "24e", 0.2502, 0, 0]], "relaxed_in": "r²SCAN", "starting_structure": "a calculated one from the Materials Project"}, "ground_state": {"method": "r²SCAN", "program": "dft", "energy_above_hull_meV_per_atom": 19, "magnetic_order": "none"}, "notes_on_the_results": {"notes": ["Every transition is moved up by 1.89 eV, which makes the least direct gap 8.69 eV, as in HSE06. That is also its band gap.", "The transition across r²SCAN's least direct gap, at L, is weak: its Kane energy 2|p|²/m is 0.10 eV, as a mean over polarisations. That is summed over the 2 transitions within about 0.03 eV of the lowest. The first transition at that point whose mean Kane energy is 1 eV or more lies 1.22 eV higher.", "Up to 16 eV, the mean ε₂, smoothed, has peaks of 6.1 at 10.1 eV, 1.7 at 11.8 eV, 2.5 at 12.4 eV and 1.8 at 15.7 eV."]}, "run_times": {"this_property": ["HSE06 single point (8 atoms, 4×4×4 k-mesh): 8 s on 16 vCPUs (AMD EPYC).", "r²SCAN single point with independent-particle optics, 2 runs (8 atoms, 5×5×5 k-mesh): 6 s (1 k-point for the optics, 26 empty bands) and 23 s (37 empty bands) on 4 vCPUs (AMD EPYC).", "Together these used 4.1 vCPU-minutes."]}}